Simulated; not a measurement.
{"formula": "Ba2Mn(PO4)2", "space_group": "P2_1/c", "property": "effective masses", "method": {"name": "r²SCAN+U without spin–orbit coupling or phonons, as the bare bands' conductivity masses, averaged over each edge's carriers at 300 K", "program": "The DFT code and BoltzTraP2 26.3.1"}, "notes": ["A carrier's mass is the harmonic mean over directions.", "The distance to the next band is the least at one k-point, among the states within 0.1 eV of the edge.", "The moments are held in their order, which a real crystal may have lost at 300 K. Another order, even of nearly the same energy, can halve or double a heavy mass.", "Values are capped at 50 mₑ. A heavier mass is only rough, and the interpolation's noise can make it far too light.", "These masses can depend strongly on the U, and with the same U two codes differed by a quarter in one of our tests. Real carriers in such a crystal may hop as small polarons, which are left out.", "The remaining notes are on the crystal's structure and ground state.", "In our tests on oxides of divalent Mn or Ni, the gap in r²SCAN with a U was mostly too narrow, by up to 1.8 eV.", "r²SCAN+U can choose the wrong magnetic order, or give one to a crystal that really has none."], "caution": "Some of these results are doubtful; see the notes after them.", "values": {"electron_mass_mₑ": 0.52, "electron_masses_by_direction_mₑ": {"at 18° from [10−1]": 0.49, "along b": 0.5, "at 33° from the normal to the bc plane": 0.55}, "electron_density_of_states_mass_mₑ": 0.51, "effective_density_of_conduction_states_at_300_K_per_cm3": 9e+18, "distance_to_the_next_conduction_band_of_its_spin_eV": 0.38, "hole_mass_mₑ": "over 50", "hole_masses_by_direction_mₑ": {"along b": "over 50", "at 31° from the normal to the bc plane": "over 50", "at 16° from [10−1]": "over 50"}, "hole_density_of_states_mass_mₑ": 14, "effective_density_of_valence_states_at_300_K_per_cm3": 1.4e+21, "distance_to_the_next_valence_band_of_its_spin_eV": 0.0}, "structure": {"cell": {"a": 5.32, "b": 9.019, "c": 17.102, "beta": 107.84}, "sites": [["Ba", "4e", 0.0336, 0.1571, 0.2705], ["Ba", "4e", 0.1841, 0.7027, 0.9793], ["Mn", "4e", 0.4036, 0.017, 0.1364], ["P", "4e", 0.1828, 0.0951, 0.9219], ["P", "4e", 0.426, 0.1051, 0.6627], ["O", "4e", 0.1011, 0.6505, 0.6228], ["O", "4e", 0.216, 0.5604, 0.3878], ["O", "4e", 0.2281, 0.0964, 0.0142], ["O", "4e", 0.2611, 0.0339, 0.5811], ["O", "4e", 0.2797, 0.6145, 0.833], ["O", "4e", 0.313, 0.2384, 0.1692], ["O", "4e", 0.3819, 0.197, 0.8987], ["O", "4e", 0.4009, 0.0102, 0.7356]], "relaxed_in": "r²SCAN+U (U = 1.7 eV on Mn)", "starting_structure": "a measured one from the Crystallography Open Database"}, "ground_state": {"method": "r²SCAN+U", "program": "dft", "energy_above_hull_meV_per_atom": 0, "magnetic_order": "antiferromagnetic"}, "notes_on_the_results": {"notes": ["Holes: 90 mₑ along b, 100 at 31° from the normal to the bc plane and 110 at 16° from [10−1], with a harmonic mean of 100. Their density-of-states mass, with all bands and valleys, is 14.4 mₑ. At the edge's own wavevector, the next band of its spin lies 0.01 eV lower. Among the states within 0.1 eV of the edge, that vertical distance falls to zero.", "The magnetic cell is twice as large as the crystal's primitive cell. That folds the bands, so the next band can be the same one, brought from another wavevector."], "on_the_method": {"known_error": "We have no test on magnets or on bands as narrow as its holes', whose masses depend strongly on the functional and the U, and whose real carriers often hop as small polarons."}}, "run_times": {"this_property": ["r²SCAN+U single point with band energies, 10 runs (104 atoms, 24 k-points, spin-polarised): from 1.8 min (bands at 12 k-points) to 12 min (bands at 130 k-points) on 16 vCPUs (AMD EPYC), summing to 74 min.", "BoltzTraP2, band interpolation and Boltzmann transport (104 atoms, 20 bands, 209 irreducible k-points): 8 s on 4 vCPUs (AMD EPYC).", "Together these used 20 vCPU-hours."]}}